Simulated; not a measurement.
{"formula": "ScPtCu", "space_group": "Cmcm", "property": "relaxed structure and formation energy", "method": {"name": "r²SCAN", "program": "our DFT code", "known_error": "On alloys and other crystals with few anions or none in our tests, it missed measured formation enthalpies by 0.05 eV per atom and volumes by 1.5% on average. Its competing phases and elements may have used any of our builds. Put on one zero, their energies agreed within 0.13 meV per atom in nine of ten, but about one magnetic run in fifty ended in another state."}, "notes": ["A learned potential took the relaxation's first steps, and DFT finished it. No distortion of lower symmetry was looked for, except any that an order of spins or orbitals brings, so the crystal may be unstable against one.", "The values with spin–orbit coupling rest on a further run, with no atom moved. All the others leave it out. In our tests on six compounds, our DFT code and VASP differed by 0.01 eV per atom on average in the coupling's effect on the formation energy.", "The hull is built from a list of measured and predicted phases of these elements, in the same method. Most of those were relaxed by a learned potential and then loosely by DFT, which in a few left the potential's cell as it was.", "In our tests the cohesive energies of 22 transition metals missed by 0.4 eV per atom on average, and a compound carries its elements' errors in proportion.", "The states at the Fermi level are averaged over about 0.1 eV.", "The formation energy is relative to hcp Sc (ferromagnetic in r²SCAN, unlike the real metal; the moments lower that metal by about 40 meV per Sc atom), fcc Pt and fcc Cu.", "Our list of phases has no other structure of this formula, so none was compared."], "structure": {"cell": {"a": 3.685, "b": 12.495, "c": 4.037}, "sites": [["Sc", "4c", 0, 0.0959, 0.25], ["Pt", "4c", 0, 0.413, 0.25], ["Cu", "4c", 0, 0.7518, 0.25]], "relaxed_in": "r²SCAN", "before_relaxation": {"source": "a calculated one from the Alexandria database", "space_group": "Cmcm", "cell": {"a": 3.709, "b": 12.679, "c": 4.063}, "sites": [["Sc", "4c", 0, 0.0955, 0.25], ["Pt", "4c", 0, 0.4141, 0.25], ["Cu", "4c", 0, 0.7526, 0.25]]}}, "values": {"formation_energy_eV_per_atom": -0.814, "energy_above_hull_meV_per_atom": 66, "cohesive_energy_eV_per_atom": 5.35, "band_gap_eV": 0.0, "states_at_fermi_level_per_eV_per_atom": 0.43, "unenhanced_sommerfeld_coefficient_mJ_per_K2_per_mol_of_atoms": 1.01, "density_g_per_cm3": 10.85, "volume_Å3_per_atom": 15.49, "magnetic_order": "none", "formation_energy_with_spin_orbit_eV_per_atom": -0.8, "band_gap_with_spin_orbit_eV": 0.0, "states_at_fermi_level_with_spin_orbit_per_eV_per_atom": 0.42, "dimensions_of_bonding": 3, "is_polar": false, "nearest_neighbours_Å": {"Sc–Cu": 2.68, "Pt–Cu": 2.73}, "neighbours": {"Sc": "4 Cu (2 at 2.68 and 2 at 2.77 Å), 6 Pt (4 at 2.74 and 2 at 2.94 Å) and 2 Sc at 3.13 Å [cuboctahedron]", "Pt": "4 Cu (2 at 2.73 and 2 at 2.88 Å), 6 Sc (4 at 2.74 and 2 at 2.94 Å) and 2 Pt at 2.97 Å [cuboctahedron]", "Cu": "4 Sc (2 at 2.68 and 2 at 2.77 Å), 4 Pt (2 at 2.73 and 2 at 2.88 Å) and 4 Cu at 2.73 Å [cuboctahedron]"}, "lowest_mixture_of_other_formulas": [{"formula": "ScPt", "space_group": "Cmcm", "share_of_atoms": 0.667, "formation_energy_eV_per_atom": -1.32, "structure_is_from": "OQMD"}, {"formula": "Cu", "share_of_atoms": 0.333}], "energy_above_that_mixture_meV_per_atom": 66}, "notes_on_the_results": {"notes": ["The ScPt in the mixture lies 15 meV per atom below a measured form, which is in space group Pm-3m (COD 1523662).", "No lower state came from starting with parallel or opposed spins."]}, "run_times": {"relaxation_and_ground_state": ["The learned potential PET-MAD, first guess at the structure, which DFT may not use (6 atoms): 20 s on 4 vCPUs (Intel Xeon).", "Our DFT code, r²SCAN single point, 10 runs: from 8 s (6 atoms, 400 k-points, spin-polarised, light settings) to 28 s (12 atoms, 200 k-points, spin-polarised, light settings) on 4 vCPUs, summing to 2.6 min.", "Our DFT code, r²SCAN single point, 2 runs (12 atoms, 270 k-points, spin-polarised, light settings): 13 to 15 s each on 16 vCPUs (AMD EPYC).", "Our DFT code, r²SCAN relaxation (6 atoms, 400 k-points, 5 steps): 21 s on 4 vCPUs (AMD EPYC).", "Our DFT code, r²SCAN relaxation (6 atoms, 900 k-points, 6 steps): 10 s on 16 vCPUs (AMD EPYC).", "Our DFT code, r²SCAN single point with band energies (6 atoms, 480 k-points, bands at 369 k-points): 6 s on 16 vCPUs (AMD EPYC).", "Our DFT code, r²SCAN single point with density of states (6 atoms, 288 k-points, 2,304-point k-mesh for the density of states): 10 s on 4 vCPUs (AMD EPYC).", "Our DFT code, r²SCAN+SOC single point with density of states (6 atoms, 288 k-points, 2,304-point k-mesh for the density of states): 13 s on 16 vCPUs (AMD EPYC).", "Together these used 29 vCPU-minutes."]}}